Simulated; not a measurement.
{"formula": "C2H3N3O4SZn", "space_group": "P-1", "property": "spin–orbit splittings at the band edges", "method": {"name": "r²SCAN with spin–orbit coupling", "program": "dft", "known_error": "In our tests on 11 semiconductors with no atom heavier than tellurium, r²SCAN's split-off energies were typically 5% under the measured ones (in Carrier and Wei, arXiv:cond-mat/0403409), while its gaps are usually too narrow, and its spin splittings have had only one test against measurement (Sakano et al., arXiv:1205.3005)."}, "notes": ["The bands, and so the gap, were made self-consistent with spin–orbit coupling, with no atom moved.", "The crystal has an inversion, which with time reversal keeps every level twofold, so no band's spins are split.", "Coordinates of k are in the reciprocal axes of the conventional cell.", "The remaining notes are on the crystal's structure and ground state.", "The gap in r²SCAN+rVV10 is typically 20 to 30% too narrow, by our tests."], "values": {"r²SCAN_gap_without_the_coupling_eV": 5.07, "r²SCAN_gap_with_the_coupling_eV": 5.07, "valence_top_at": "zone-boundary point k = (0.5, 0.5, 0.5)", "conduction_bottom_at": "zone-boundary point k = (0.5, 0.5, 0.5)", "valence_spin_splitting_meV": 0, "valence_spin_splitting_coefficient_α_eV_Å": 0, "conduction_spin_splitting_meV": 0, "conduction_spin_splitting_coefficient_α_eV_Å": 0}, "structure": {"cell": {"a": 5.117, "b": 7.605, "c": 15.097, "alpha": 87.75, "beta": 88.03, "gamma": 84.09}, "sites": [["Zn", "1a", 0, 0, 0], ["Zn", "1g", 0, 0.5, 0.5], ["Zn", "2i", 0.3156, 0.391, 0.2681], ["C", "2i", -0.0021, 0.8952, 0.6907], ["C", "2i", 0.0754, 0.4846, 0.8633], ["C", "2i", 0.1935, 0.8459, 0.5647], ["C", "2i", 0.2031, 0.7046, 0.1401], ["O", "2i", 0.1912, 0.1156, 0.1026], ["O", "2i", 0.2174, 0.6142, 0.3973], ["O", "2i", 0.3466, 0.355, 0.5468], ["O", "2i", 0.3459, 0.9825, 0.9211], ["O", "2i", 0.3958, 0.4956, 0.6863], ["O", "2i", 0.4829, 0.7965, 0.8004], ["O", "2i", 0.4899, 0.8208, 0.3264], ["O", "2i", 0.5092, 0.6732, 0.9503], ["N", "2i", 0.0311, 0.7242, 0.5779], ["N", "2i", 0.0516, 0.7571, 0.0735], ["N", "2i", 0.0942, 0.2434, 0.3419], ["N", "2i", 0.1238, 0.3642, 0.9277], ["N", "2i", 0.1303, 0.5549, 0.1812], ["N", "2i", 0.1776, 0.9545, 0.6337], ["H", "2i", 0.0597, 0.0505, 0.2457], ["H", "2i", 0.1854, 0.5968, 0.8506], ["H", "2i", 0.2727, 0.3539, 0.9746], ["H", "2i", 0.2989, 0.0541, 0.6459], ["H", "2i", 0.3252, 0.8557, 0.5081], ["H", "2i", 0.3644, 0.7741, 0.1595], ["S", "2i", 0.4639, 0.1661, 0.1054], ["S", "2i", 0.4932, 0.6482, 0.3739]], "relaxed_in": "r²SCAN+rVV10", "starting_structure": "a measured one from the Crystallography Open Database"}, "ground_state": {"method": "r²SCAN+rVV10", "program": "dft", "energy_above_hull_meV_per_atom": 162, "magnetic_order": "none"}, "notes_on_the_results": {"notes": ["Without the coupling, neither edge is a threefold level that lies clear of the other bands, so no split-off energy is given."]}, "run_times": {"this_property": ["r²SCAN single point, 2 runs (56 atoms): 8 s (18 k-points) and 27 s (72 k-points) on 16 vCPUs (AMD EPYC).", "r²SCAN single point with band energies, 2 runs (56 atoms, 18 k-points): 15 s (bands at 24 k-points) and 30 s (bands at 71 k-points) on 16 vCPUs (AMD EPYC).", "r²SCAN+SOC single point with band energies (56 atoms, 18 k-points, with a search for the band edges over many further k-points): 38 s on 16 vCPUs (AMD EPYC).", "Together these used 31 vCPU-minutes."]}}